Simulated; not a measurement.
{"formula": "CdSO4·H2O", "space_group": "P2_1/c", "property": "point defect", "of": {"defect": "O vacancy", "site": ["O", "4e", 0.2771, 0.098, 0.235]}, "method": {"name": "HSE06 supercell at one k-point, with the atoms held where r²SCAN left them after a search in PBEsol, and corrected for its size", "program": "VASP 6.6.1, with our DFT code for the band gap and the permittivities, and pydefect 0.10.1 for the correction", "known_error": "Seven anion vacancies' levels were 0.5 eV from measured ones on average."}, "notes": ["Charges from +2 to 0 were calculated, in a supercell of 108 atoms whose images lie 10.6 Å apart. There, at one mean-value k-point, away from Γ, VASP relaxed ten defect structures with PBEsol, and then, with r²SCAN, the best at each charge that the defect held. A relaxation stops, often at its first step in the second functional, once it is predicted to gain under 4 meV more in the first or 8 meV in the second, and that gain is counted. One that runs out of steps may have up to 50 meV left. The size correction (after Kumagai and Oba) uses a static permittivity of 6.5 to 7.8 by axis. Of three sites it is on the one that is lowest at a charge of +2, by 0.14 and 0.66 eV in PBEsol. Its other charges were started only there, and on another site its levels may differ. Of the five sites that O has, only three were calculated.", "Only the nearest neighbours are listed, so longer bonds may be left out.", "The remaining notes are on the crystal's structure and ground state.", "The gap in r²SCAN is typically 20 to 30% too narrow, by our tests."], "caution": "Some of these results are doubtful; see the notes after them.", "values": {"host_band_gap_eV": 5.62, "stable_charges": [2, 0], "further_charges_may_be_stable": true, "transition_levels": [{"charges": "+2/0", "above_valence_band_eV": 2.59, "below_conduction_band_eV": 3.03}]}, "structure": {"cell": {"a": 7.646, "b": 7.438, "c": 8.168, "beta": 122.5}, "sites": [["Cd", "4e", 0.2162, 0.2389, 0.4547], ["H", "4e", 0.2071, 0.5199, 0.6908], ["H", "4e", 0.4267, 0.0696, 0.3003], ["S", "4e", 0.2562, 0.6185, 0.2425], ["O", "4e", 0.1135, 0.7356, 0.6148], ["O", "4e", 0.1328, -0.0001, 0.7885], ["O", "4e", 0.2771, 0.098, 0.235], ["O", "4e", 0.3302, 0.5142, 0.1349], ["O", "4e", 0.4351, 0.6979, 0.4161]], "relaxed_in": "r²SCAN", "starting_structure": "a calculated one from the Materials Project"}, "ground_state": {"method": "r²SCAN", "program": "our DFT code", "energy_above_hull_meV_per_atom": 0, "magnetic_order": "none"}, "notes_on_the_results": {"notes": ["VASP then ran HSE06 on three of the defect's structures and on the perfect cell, with the atoms held. Those are the states that were stable in r²SCAN or might become so, and the hybrid hasn't tested any other charge. The valence-band top is the perfect cell's highest level, moved by r²SCAN's step from its k-point to the true top, and the gap of 5.6 eV is HSE06's by our DFT code.", "As the Fermi level rises through the gap, the defect's charge goes from +2 to 0. (+2/0) lies 2.59 eV above the valence-band top and 3.03 eV below the conduction-band bottom. It takes more than one electron at once (negative U), and there the charge +1 lies 1.69 eV higher. No negative state was found to be stable in the gap.", "Counting from the valence-band top, the study from r²SCAN's energies, in the same gap, has (+2/0) at 2.48 eV.", "At a charge of +2, one H atom nearby moves 2.0 Å away from the site, and then has 1 O at 1.01 Å, while one other H atom moves 1.5 Å away from the site. At a charge of 0, its 2 nearest H (at first 0.99 Å away) move about 0.6 Å inwards.", "No run was made at a negative charge, since the search stops where PBEsol shows no level of the defect's own for more electrons, so such a state isn't ruled out.", "HSE06 often makes so wide a gap too narrow, by a few tenths of an eV or, in the widest, by over 2 eV, so levels may lie further from one edge or both than is given, and one just inside the true gap may be missed."]}, "run_times": {"this_property": ["Our DFT code, r²SCAN single point (36 atoms, 3×3×3 k-mesh): 8 s on 4 vCPUs (AMD EPYC).", "Our DFT code, HSE06 single point (36 atoms, 20 k-points): 95 s on 16 vCPUs (AMD EPYC).", "Our DFT code, r²SCAN single point with band energies (36 atoms, 48 k-points, bands at 4 k-points): 8 s on 16 vCPUs (AMD EPYC).", "Our DFT code, r²SCAN DFPT Γ-point phonons, permittivity and Born charges with their ground state (36 atoms, 3×3×3 k-mesh, further k-points of its own for the field's response): 82 s on 16 vCPUs (AMD EPYC).", "pydefect, finite-size charge corrections, 15 runs: 2 to 7 s each on 4 vCPUs, summing to 46 s.", "Its runs, timed or not, include those on the perfect crystal, and the semilocal search for the defect's structures."]}}